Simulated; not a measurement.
{"material": "amorphous Si₀.₈Tm₀.₂O₁.₉ on In₂AsP", "family": "amorphous insulators on silicon, germanium and other cubic channels", "design": {"channel": "In2AsP", "host": "Si", "guest": "Tm", "share": 0.2, "nitrogen": 0}, "what": "one cell of amorphous Si₀.₈Tm₀.₂O₁.₉", "formula": "Tm8O76Si32", "method": "Quenched from the melt with the learned potential PET-MAD, which also gave the vibrations, and relaxed with its cell in r²SCAN (our DFT code). The gap with vibrations is from one snapshot, so its difference from the gap at rest is noisy. A gap is at Γ. It passes over one filled level for every 20 anions, and up to as many empty ones that are spread over fewer than ten atoms. The optical permittivity is from r²SCAN in VASP.", "check_against_measurements": {"summary": "This method failed its check, against internal photoemission from one group on 12 channels and photoemission from seven groups on silicon. Between channels, a change in the insulator's conduction edge over the channel's valence edge was 0.68 eV off (root mean square), where 0.5 was allowed and predicting no change gives 0.70. A change of insulator was 0.69 eV off for electrons, against 0.64, and 0.87 for holes, against 0.92. Without silica, both were about twice as far off as predicting no change. Against internal photoemission, the conduction edges of insulators other than silica lay 0.5 eV too low on silicon, on average, and 0.5 eV too high on germanium. Barriers for holes were 0.7 eV too high on average, and Al₂O₃'s and HfO₂'s on silicon 0.9 to 2.3 eV too high. Nine of the alloy channels weren't compared, SiGe among them. The channel's gap, which the barrier for electrons subtracts, is unchecked, as are the density, the permittivity and the bonds.", "properties": {}}, "known_limit": "Where our DFT code holds a lanthanide's 4f shell in the core, it uses pslibrary's PAW files with an added f projector. That projector was set by agreement with VASP, so a repeat in VASP isn't wholly independent.", "caveats": ["The learned potential treated Tm as Lu. DFT has Tm with its 4f shell in the core, so the edges leave out any 4f levels.", "By our own rule, a cell is partly crystallised if its cations' strongest Bragg peak is over half a perfect crystal's. Glassy ones have 0.15 to 0.4 of it, and some lie between.", "The hybrid's gaps of these glasses can miss those of real films by about 2 eV either way. Silica's is 9.9 eV against a measured 8.9 (Afanas'ev and Stesmans, 2000)."], "quench_ps": 13.8, "partly_crystallised": false, "density_g_cm3": 3.562, "optical_permittivity_zz": 2.455, "gap_ev": {"r2scan": 5.139, "hse06": 6.253, "dielectric_dependent_pbe0": 8.562, "dielectric_dependent_pbe0_with_vibrations": 8.193}, "cations": {"Si": {"anions_around": 4.0, "median_bond_angstrom": 1.619}, "Tm": {"anions_around": 6.5, "median_bond_angstrom": 2.268}}, "largest_force_left_ev_angstrom": 0.022, "structure_from_learned_potential": {"lattice_angstrom": [[11.717, 0.0, 0.0], [0.0, 11.717, 0.0], [0.0, 0.0, 11.717]], "sites_fractional": [["O", 0.7688, 0.9461, 0.0471], ["O", 0.4015, 0.4181, 0.3904], ["O", 0.6054, 0.5513, 0.3152], ["O", 0.233, 0.1805, 0.4439], ["O", 0.7174, 0.4194, 0.6718], ["O", 0.5461, 0.0292, 0.3664], ["O", 0.0399, 0.7244, 0.91], ["Tm", 0.6789, 0.1904, 0.9833], ["O", 0.6686, 0.3341, 0.091], ["O", 0.7888, 0.8182, 0.4656], ["O", 0.1422, 0.3168, 0.7854], ["O", 0.7976, 0.6739, 0.2927], ["O", 0.1905, 0.8877, 0.9586], ["O", 0.2588, 0.1719, 0.6581], ["Si", 0.479, 0.7283, 0.8292], ["O", 0.4163, 0.6026, 0.8423], ["Si", 0.6673, 0.4753, 0.5491], ["Si", 0.2456, 0.9753, 0.8675], ["O", 0.9247, 0.3883, 0.7492], ["O", 0.2269, 0.9216, 0.7406], ["O", 0.0654, 0.1372, 0.0793], ["Tm", 0.4373, 0.5593, 0.2578], ["Tm", 0.2737, 0.4895, 0.8088], ["Si", 0.8904, 0.4378, 0.1767], ["Si", 0.617, 0.1388, 0.3093], ["O", 0.0156, 0.4847, 0.2103], ["Si", 0.2921, 0.7776, 0.4115], ["O", 0.6908, 0.9547, 0.656], ["O", 0.6466, 0.5213, 0.963], ["Si", 0.866, 0.9945, 0.9638], ["Si", 0.963, 0.2209, 0.0503], ["Si", 0.0735, 0.8258, 0.9974], ["O", 0.1179, 0.9654, 0.2143], ["O", 0.8442, 0.9986, 0.8287], ["O", 0.806, 0.4477, 0.283], ["O", 0.1807, 0.3473, 0.1381], ["Si", 0.0861, 0.8366, 0.2474], ["O", 0.2336, 0.524, 0.2679], ["O", 0.7501, 0.2727, 0.8396], ["O", 0.6042, 0.6968, 0.7789], ["Tm", 0.3423, 0.277, 0.0997], ["O", 0.6035, 0.0469, 0.9023], ["Si", 0.0271, 0.3758, 0.8384], ["O", 0.0646, 0.5064, 0.8752], ["O", 0.0726, 0.163, 0.2911], ["Si", 0.4629, 0.9464, 0.4441], ["O", 0.5442, 0.3563, 0.9059], ["O", 0.7576, 0.907, 0.2734], ["O", 0.8466, 0.6099, 0.882], ["Si", 0.4746, 0.0862, 0.9079], ["Si", 0.5777, 0.4149, 0.0343], ["Si", 0.1398, 0.4297, 0.236], ["Si", 0.98, 0.6214, 0.8425], ["O", 0.3207, 0.3406, 0.9206], ["O", 0.0336, 0.1426, 0.7096], ["O", 0.1179, 0.6344, 0.5026], ["O", 0.1939, 0.4944, 0.6457], ["Si", 0.12, 0.6152, 0.6357], ["O", 0.0123, 0.1987, 0.498], ["O", 0.1808, 0.7851, 0.3309], ["Si", 0.9429, 0.1469, 0.6054], ["Si", 0.2804, 0.8094, 0.6803], ["O", 0.4451, 0.1768, 0.8008], ["O", 0.9623, 0.8271, 0.3081], ["O", 0.7008, 0.7118, 0.0404], ["O", 0.8884, 0.0175, 0.6001], ["Si", 0.1589, 0.1806, 0.7514], ["Si", 0.8191, 0.9394, 0.7053], ["O", 0.9919, 0.3023, 0.9452], ["O", 0.3844, 0.0277, 0.5268], ["O", 0.082, 0.7712, 0.1236], ["O", 0.5296, 0.247, 0.3123], ["O", 0.764, 0.5405, 0.4757], ["Tm", 0.571, 0.5108, 0.7767], ["O", 0.2729, 0.8185, 0.5442], ["Si", 0.1424, 0.0985, 0.1895], ["O", 0.9994, 0.6233, 0.7058], ["Tm", 0.2435, 0.5081, 0.452], ["O", 0.3504, 0.653, 0.4078], ["O", 0.9047, 0.303, 0.1435], ["Tm", 0.676, 0.7609, 0.6179], ["O", 0.4081, 0.7981, 0.7327], ["O", 0.5005, 0.7906, 0.9482], ["O", 0.4882, 0.6734, 0.1356], ["O", 0.2724, 0.1286, 0.1731], ["O", 0.1263, 0.3645, 0.371], ["Si", 0.3287, 0.153, 0.5397], ["O", 0.587, 0.5734, 0.6014], ["O", 0.8633, 0.1305, 0.0054], ["Si", 0.566, 0.7576, 0.0665], ["O", 0.6071, 0.3706, 0.4851], ["Si", 0.8303, 0.8002, 0.3358], ["O", 0.3807, 0.8732, 0.3625], ["O", 0.2075, 0.6956, 0.7162], ["O", 0.1882, 0.1022, 0.861], ["O", 0.8412, 0.5235, 0.079], ["O", 0.581, 0.8764, 0.137], ["Si", 0.1097, 0.2273, 0.4039], ["Si", 0.7622, 0.5971, 0.9945], ["Si", 0.8036, 0.3212, 0.7272], ["Si", 0.7382, 0.5553, 0.337], ["O", 0.3767, 0.9893, 0.9026], ["Si", 0.6906, 0.9531, 0.1597], ["O", 0.433, 0.241, 0.523], ["O", 0.4202, 0.3988, 0.7363], ["O", 0.979, 0.9253, 0.9912], ["O", 0.4705, 0.1727, 0.0172], ["O", 0.7256, 0.1442, 0.3898], ["O", 0.8342, 0.2284, 0.6295], ["Tm", 0.712, 0.9865, 0.4778], ["Si", 0.4915, 0.3225, 0.4266], ["O", 0.8352, 0.805, 0.7036], ["O", 0.6542, 0.0889, 0.1801], ["Si", 0.4289, 0.3064, 0.8409], ["O", 0.5575, 0.8702, 0.5086], ["O", 0.4639, 0.4318, 0.1097]]}, "structure_after_r2scan": {"lattice_angstrom": [[11.59, 0.07, 0.224], [0.07, 11.773, 0.094], [0.224, 0.094, 11.848]], "sites_fractional": [["O", 0.7493, 0.9621, 0.0325], ["O", 0.3997, 0.4148, 0.394], ["O", 0.6029, 0.5569, 0.3193], ["O", 0.2382, 0.1858, 0.4386], ["O", 0.7152, 0.4179, 0.6743], ["O", 0.5538, 0.0305, 0.3763], ["O", 0.043, 0.7182, 0.919], ["Tm", 0.6773, 0.1695, 0.9801], ["O", 0.6678, 0.3189, 0.0775], ["O", 0.7866, 0.825, 0.4578], ["O", 0.1425, 0.3181, 0.7792], ["O", 0.8004, 0.6715, 0.2947], ["O", 0.1846, 0.8894, 0.9525], ["O", 0.2526, 0.1679, 0.6524], ["Si", 0.4767, 0.735, 0.8353], ["O", 0.4134, 0.6109, 0.85], ["Si", 0.6684, 0.4754, 0.5529], ["Si", 0.2397, 0.9769, 0.8596], ["O", 0.9214, 0.387, 0.7509], ["O", 0.2207, 0.9219, 0.7359], ["O", 0.0707, 0.1389, 0.0821], ["Tm", 0.4359, 0.5536, 0.2565], ["Tm", 0.2701, 0.5023, 0.8092], ["Si", 0.8882, 0.434, 0.1751], ["Si", 0.6243, 0.1377, 0.3122], ["O", 0.0117, 0.4825, 0.2099], ["Si", 0.2994, 0.7763, 0.4129], ["O", 0.6948, 0.9555, 0.6634], ["O", 0.6473, 0.5186, 0.9655], ["Si", 0.869, 0.9908, 0.9638], ["Si", 0.9657, 0.2188, 0.049], ["Si", 0.0748, 0.82, 0.0029], ["O", 0.1182, 0.9648, 0.212], ["O", 0.8579, 0.9891, 0.8292], ["O", 0.798, 0.4437, 0.2797], ["O", 0.1829, 0.347, 0.1446], ["Si", 0.0946, 0.8354, 0.248], ["O", 0.2298, 0.5245, 0.2699], ["O", 0.7476, 0.2657, 0.8407], ["O", 0.6038, 0.7017, 0.7832], ["Tm", 0.3432, 0.2755, 0.0952], ["O", 0.5989, 0.0516, 0.8739], ["Si", 0.0252, 0.3753, 0.8356], ["O", 0.0619, 0.5043, 0.8734], ["O", 0.075, 0.1607, 0.2943], ["Si", 0.4668, 0.9449, 0.4495], ["O", 0.5387, 0.3635, 0.9017], ["O", 0.7666, 0.8989, 0.2544], ["O", 0.8451, 0.6129, 0.885], ["Si", 0.4695, 0.0912, 0.8906], ["Si", 0.5793, 0.4068, 0.029], ["Si", 0.1374, 0.4306, 0.2388], ["Si", 0.9808, 0.6229, 0.8475], ["O", 0.3149, 0.3508, 0.9215], ["O", 0.0266, 0.1482, 0.7127], ["O", 0.1182, 0.6419, 0.5066], ["O", 0.1925, 0.499, 0.6468], ["Si", 0.121, 0.6207, 0.6377], ["O", 0.0152, 0.1978, 0.5001], ["O", 0.1903, 0.7927, 0.3336], ["Si", 0.9427, 0.1477, 0.6075], ["Si", 0.2819, 0.8102, 0.6809], ["O", 0.4343, 0.1898, 0.7945], ["O", 0.9683, 0.8201, 0.3083], ["O", 0.6969, 0.7108, 0.0416], ["O", 0.8934, 0.0178, 0.6022], ["Si", 0.1539, 0.1825, 0.7488], ["Si", 0.8242, 0.937, 0.7075], ["O", 0.9949, 0.3012, 0.9441], ["O", 0.3783, 0.0249, 0.5247], ["O", 0.0975, 0.7683, 0.1271], ["O", 0.54, 0.2489, 0.3196], ["O", 0.7668, 0.5342, 0.4726], ["Tm", 0.5716, 0.5179, 0.7813], ["O", 0.2808, 0.8143, 0.5458], ["Si", 0.1447, 0.0975, 0.1905], ["O", 0.0003, 0.6308, 0.7122], ["Tm", 0.2376, 0.5076, 0.4525], ["O", 0.3506, 0.6488, 0.4063], ["O", 0.9046, 0.3006, 0.1418], ["Tm", 0.6776, 0.7635, 0.6208], ["O", 0.4072, 0.803, 0.7377], ["O", 0.4973, 0.7973, 0.9519], ["O", 0.4815, 0.6714, 0.1337], ["O", 0.2766, 0.127, 0.1734], ["O", 0.121, 0.3647, 0.3715], ["Si", 0.3272, 0.1521, 0.5359], ["O", 0.5941, 0.5789, 0.6067], ["O", 0.8734, 0.1257, 0.0017], ["Si", 0.5606, 0.7589, 0.0678], ["O", 0.603, 0.3751, 0.4927], ["Si", 0.8324, 0.7988, 0.3304], ["O", 0.3952, 0.8682, 0.3664], ["O", 0.2106, 0.6947, 0.7181], ["O", 0.1785, 0.1021, 0.8571], ["O", 0.8401, 0.5208, 0.0784], ["O", 0.5759, 0.8737, 0.1409], ["Si", 0.1114, 0.2271, 0.4021], ["Si", 0.7596, 0.5954, 0.9976], ["Si", 0.8011, 0.3188, 0.7292], ["Si", 0.737, 0.5542, 0.3378], ["O", 0.3718, 0.9943, 0.8878], ["Si", 0.6861, 0.9503, 0.1573], ["O", 0.4356, 0.2361, 0.5249], ["O", 0.4195, 0.4129, 0.7369], ["O", 0.9674, 0.9094, 0.0091], ["O", 0.4691, 0.1677, 0.0052], ["O", 0.737, 0.1403, 0.3833], ["O", 0.8312, 0.2291, 0.6294], ["Tm", 0.7162, 0.9925, 0.487], ["Si", 0.4938, 0.3225, 0.4311], ["O", 0.8392, 0.8034, 0.699], ["O", 0.6502, 0.0847, 0.1836], ["Si", 0.4239, 0.3173, 0.8382], ["O", 0.5599, 0.8748, 0.5203], ["O", 0.4666, 0.4252, 0.1117]]}, "run_times": ["r²SCAN and HSE06 on the channel's crystal in our DFT code (8 atoms): 118 s on 16 vCPUs (AMD EPYC).", "melt, quench and vibrations of the glass with PET-MAD, 6 runs (116 atoms): 1,670 to 2,416 s each on 4 vCPUs (AMD EPYC, Intel Xeon).", "r²SCAN relaxation of the glass in our DFT code, 6 runs (116 atoms): 146 to 759 s each on 16 vCPUs (AMD EPYC, Intel Xeon).", "levels of the glass in our DFT code, once with HSE06 and twice with dielectric-dependent PBE0, 6 runs (116 atoms): 254 to 1,258 s each on 16 vCPUs (AMD EPYC, Intel Xeon).", "melt and quench of the insulator on the channel with PET-MAD, 10 runs (274 atoms): 614 to 1,724 s each on 16 vCPUs (AMD EPYC, Intel Xeon).", "r²SCAN relaxation of the stack in our DFT code, 10 runs (274 atoms): 317 to 895 s each on 16 vCPUs (AMD EPYC, Intel Xeon)."]}